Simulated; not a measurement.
{"series": "Exchange of hydroxide, oxide or water for L, with a charge of 0, to give Zr(IV) with 1 × L, at a net charge of +2", "what_changes": "the ligand L", "about": "These values are gathered from the members' own records, and the series may have further members that aren't given here. A pair of members is compared in the methods that have both. The methods disagree on it if two put it in opposite orders, each by more than any stated margin, and it's otherwise too close to tell if one is within that margin. Signs are counted likewise. A percentage is null where the mean size is within the margin. Agreement between methods doesn't show that they're right.", "quantities": [{"quantity": "log₁₀ K of exchange, with 12 outer waters", "methods_and_checks": ["Single points in def2-TZVPD and SMD water, with any CCSD(T) in a local approximation (DLPNO) and near its basis limit, on B3LYP-D4's structures and vibrations of the lowest forms that a learned potential proposed, at 25 °C. Any CCSD(T) has ωB97M-V's outer waters. All methods share their arrangements, which scatter by about 6 kJ/mol a solute, so small differences between members may be chance. We found too few measured constants of this sort to check it. As a rough guide, this is the check of our binding constants. Against 553 binding constants that were measured, or follow from measured constants, ωB97M-V's values with 12 outer waters were 2.5 powers of ten off on average (50% of their mean size), with a mean error of +1.8."], "members": [{"member": "1-hydroxyethane-1,1-diphosphonate, as C₂H₈O₇P₂", "note": "[Zr(OH)₂(H₂O)₆]²⁺ + C₂H₈O₇P₂ ⇌ [Zr(C₂H₆O₇P₂)(H₂O)₆]²⁺ + 2 H₂O.", "ωB97M-V": 7.1, "PBE0-D3(BJ)": 8.2, "r²SCAN-D4": 4.9}, {"member": "8-hydroxyquinolinate, as C₉H₇NO", "note": "[Zr(OH)₂(H₂O)₆]²⁺ + C₉H₇NO ⇌ [Zr(C₉H₆NO)(OH)(H₂O)₄]²⁺ + 3 H₂O.", "ωB97M-V": 5.9, "PBE0-D3(BJ)": 9.8, "r²SCAN-D4": 6.6}, {"member": "L-lactate, as C₃H₆O₃", "note": "[Zr(OH)₂(H₂O)₆]²⁺ + C₃H₆O₃ ⇌ [Zr(C₃H₄O₃)(H₂O)₆]²⁺ + 2 H₂O.", "ωB97M-V": 6.1, "PBE0-D3(BJ)": 8.9, "r²SCAN-D4": 6.8}, {"member": "L-malate, as C₄H₆O₅", "note": "[Zr(OH)₂(H₂O)₆]²⁺ + C₄H₆O₅ ⇌ [Zr(C₄H₄O₅)(H₂O)₅]²⁺ + 3 H₂O.", "ωB97M-V": 5.9, "PBE0-D3(BJ)": 11.3, "r²SCAN-D4": 7.0}, {"member": "L-tartrate, as C₄H₆O₆", "note": "[Zr(OH)₂(H₂O)₆]²⁺ + C₄H₆O₆ ⇌ [Zr(C₄H₄O₆)(H₂O)₆]²⁺ + 2 H₂O.", "ωB97M-V": 8.8, "PBE0-D3(BJ)": 10.3, "r²SCAN-D4": 8.4}, {"member": "acetate, as C₂H₄O₂", "note": "[Zr(OH)₂(H₂O)₆]²⁺ + C₂H₄O₂ ⇌ [Zr(C₂H₃O₂)(OH)(H₂O)₅]²⁺ + 2 H₂O.", "ωB97M-V": 3.3, "PBE0-D3(BJ)": 4.6, "r²SCAN-D4": 3.2, "CCSD(T)": 3.5}, {"member": "acetohydroxamate, as C₂H₅NO₂", "note": "[Zr(OH)₂(H₂O)₆]²⁺ + C₂H₅NO₂ ⇌ [Zr(C₂H₄NO₂)(OH)(H₂O)₄]²⁺ + 3 H₂O.", "ωB97M-V": 6.5, "PBE0-D3(BJ)": 10.8, "r²SCAN-D4": 8.2, "CCSD(T)": 8.4}, {"member": "acetylacetonate, as C₅H₈O₂", "note": "[Zr(OH)₂(H₂O)₆]²⁺ + C₅H₈O₂ ⇌ [Zr(C₅H₇O₂)(OH)(H₂O)₄]²⁺ + 3 H₂O.", "ωB97M-V": 5.0, "PBE0-D3(BJ)": 10.7, "r²SCAN-D4": 8.6}, {"member": "ammonia, as NH₃", "note": "[Zr(OH)₂(H₂O)₆]²⁺ + NH₃ ⇌ [Zr(NH₃)(OH)₂(H₂O)₅]²⁺ + H₂O.", "ωB97M-V": -0.5, "PBE0-D3(BJ)": 0.7, "r²SCAN-D4": -0.4, "CCSD(T)": -0.3}, {"member": "citrate, as C₆H₈O₇", "note": "[Zr(OH)₂(H₂O)₆]²⁺ + C₆H₈O₇ ⇌ [Zr(C₆H₆O₇)(H₂O)₅]²⁺ + 3 H₂O.", "ωB97M-V": 6.0, "PBE0-D3(BJ)": 9.7, "r²SCAN-D4": 6.4}, {"member": "ethylene glycol, as C₂H₆O₂", "note": "[Zr(OH)₂(H₂O)₆]²⁺ + C₂H₆O₂ ⇌ [Zr(C₂H₅O₂)(OH)(H₂O)₅]²⁺ + 2 H₂O.", "ωB97M-V": 0.9, "PBE0-D3(BJ)": 4.6, "r²SCAN-D4": 2.4, "CCSD(T)": 1.7}, {"member": "ethylenediaminetetraacetate, as C₁₀H₁₆N₂O₈", "note": "[Zr(OH)₂(H₂O)₆]²⁺ + C₁₀H₁₆N₂O₈ ⇌ [Zr(C₁₀H₁₄N₂O₈)(H₂O)₂]²⁺ + 6 H₂O. Its record lists a doubt.", "ωB97M-V": 14.4, "PBE0-D3(BJ)": 20.5, "r²SCAN-D4": 14.4}, {"member": "fluoride, as HF", "note": "[Zr(OH)₂(H₂O)₆]²⁺ + HF ⇌ [ZrF(OH)(H₂O)₆]²⁺ + H₂O.", "ωB97M-V": 7.0, "PBE0-D3(BJ)": 6.9, "r²SCAN-D4": 6.3, "CCSD(T)": 6.7}, {"member": "glycinate, as C₂H₅NO₂", "note": "[Zr(OH)₂(H₂O)₆]²⁺ + C₂H₅NO₂ ⇌ [Zr(C₂H₅NO₂)(OH)₂(H₂O)₄]²⁺ + 2 H₂O.", "ωB97M-V": 0.6, "PBE0-D3(BJ)": 1.2, "r²SCAN-D4": 0.4, "CCSD(T)": 1.3}, {"member": "glycolate, as C₂H₄O₃", "note": "[Zr(OH)₂(H₂O)₆]²⁺ + C₂H₄O₃ ⇌ [Zr(C₂H₃O₃)(OH)(H₂O)₅]²⁺ + 2 H₂O.", "ωB97M-V": 7.0, "PBE0-D3(BJ)": 8.9, "r²SCAN-D4": 7.1, "CCSD(T)": 8.0}, {"member": "hydroxylamine, as NH₂OH", "note": "[Zr(OH)₂(H₂O)₆]²⁺ + NH₂OH ⇌ [Zr(NH₂O)(OH)(H₂O)₅]²⁺ + 2 H₂O.", "ωB97M-V": 5.6, "PBE0-D3(BJ)": 9.0, "r²SCAN-D4": 7.2, "CCSD(T)": 7.1}, {"member": "malonate, as C₃H₄O₄", "note": "[Zr(OH)₂(H₂O)₆]²⁺ + C₃H₄O₄ ⇌ [Zr(C₃H₃O₄)(OH)(H₂O)₄]²⁺ + 3 H₂O.", "ωB97M-V": 2.8, "PBE0-D3(BJ)": 7.1, "r²SCAN-D4": 3.6, "CCSD(T)": 3.7}, {"member": "maltolate, as C₆H₆O₃", "note": "[Zr(OH)₂(H₂O)₆]²⁺ + C₆H₆O₃ ⇌ [Zr(C₆H₅O₃)(OH)(H₂O)₄]²⁺ + 3 H₂O.", "ωB97M-V": 6.7, "PBE0-D3(BJ)": 11.5, "r²SCAN-D4": 8.4}, {"member": "oxalate, as C₂H₂O₄", "note": "[Zr(OH)₂(H₂O)₆]²⁺ + C₂H₂O₄ ⇌ [Zr(C₂O₄)(H₂O)₆]²⁺ + 2 H₂O.", "ωB97M-V": 8.0, "PBE0-D3(BJ)": 9.6, "r²SCAN-D4": 7.6, "CCSD(T)": 10.3}, {"member": "peroxide, as H₂O₂", "note": "[Zr(OH)₂(H₂O)₆]²⁺ + H₂O₂ ⇌ [Zr(O₂)(H₂O)₆]²⁺ + 2 H₂O.", "ωB97M-V": 4.3, "PBE0-D3(BJ)": 8.1, "r²SCAN-D4": 6.7, "CCSD(T)": 9.1}, {"member": "phenolate, as C₆H₆O", "note": "[Zr(OH)₂(H₂O)₆]²⁺ + C₆H₆O ⇌ [Zr(C₆H₅O)(OH)(H₂O)₆]²⁺ + H₂O.", "ωB97M-V": 1.0, "PBE0-D3(BJ)": 2.0, "r²SCAN-D4": 0.8}, {"member": "phosphate, as H₃PO₄", "note": "[Zr(OH)₂(H₂O)₆]²⁺ + H₃PO₄ ⇌ [Zr(H₂PO₄)(OH)(H₂O)₆]²⁺ + H₂O.", "ωB97M-V": 2.9, "PBE0-D3(BJ)": 3.5, "r²SCAN-D4": 1.4}, {"member": "picolinate, as C₆H₅NO₂", "note": "[Zr(OH)₂(H₂O)₆]²⁺ + C₆H₅NO₂ ⇌ [Zr(C₆H₄NO₂)(OH)(H₂O)₅]²⁺ + 2 H₂O.", "ωB97M-V": 4.3, "PBE0-D3(BJ)": 5.9, "r²SCAN-D4": 3.7}, {"member": "salicylate, as C₇H₆O₃", "note": "[Zr(OH)₂(H₂O)₆]²⁺ + C₇H₆O₃ ⇌ [Zr(C₇H₄O₃)(H₂O)₆]²⁺ + 2 H₂O.", "ωB97M-V": 8.7, "PBE0-D3(BJ)": 9.6, "r²SCAN-D4": 8.3}, {"member": "silicate, as H₄SiO₄", "note": "[Zr(OH)₂(H₂O)₆]²⁺ + H₄SiO₄ ⇌ [Zr(H₃SiO₄)(OH)(H₂O)₆]²⁺ + H₂O.", "ωB97M-V": 3.5, "PBE0-D3(BJ)": 4.2, "r²SCAN-D4": 2.3}], "agreement": {"margin": 0.5, "all methods": {"on_each_member's_sign": {"agree": 23, "disagree": 0, "too_close_to_tell": 2}, "on_each_pair's_order": {"agree": 205, "disagree": 43, "too_close_to_tell": 52}}, "PBE0-D3(BJ) against ωB97M-V": {"on_each_member's_sign": {"agree": 24, "disagree": 0, "too_close_to_tell": 1}, "on_each_pair's_order": {"agree": 217, "disagree": 35, "too_close_to_tell": 48}, "mean_difference": 2.63, "mean_absolute_difference_as_percent_of_the_mean_size": 49.7, "mean_absolute_difference_in_changes_between_members_as_percent_of_their_mean_size": 60.0}, "r²SCAN-D4 against ωB97M-V": {"on_each_member's_sign": {"agree": 23, "disagree": 0, "too_close_to_tell": 2}, "on_each_pair's_order": {"agree": 221, "disagree": 22, "too_close_to_tell": 57}, "mean_difference": 0.34, "mean_absolute_difference_as_percent_of_the_mean_size": 18.3, "mean_absolute_difference_in_changes_between_members_as_percent_of_their_mean_size": 41.0}, "CCSD(T) against ωB97M-V": {"on_each_member's_sign": {"agree": 10, "disagree": 0, "too_close_to_tell": 1}, "on_each_pair's_order": {"agree": 45, "disagree": 4, "too_close_to_tell": 6}, "mean_difference": 1.27, "mean_absolute_difference_as_percent_of_the_mean_size": 31.4, "mean_absolute_difference_in_changes_between_members_as_percent_of_their_mean_size": 42.5}}}, {"quantity": "log₁₀ K of exchange, with no outer waters", "methods_and_checks": ["Single points in def2-TZVPD and SMD water, with any CCSD(T) in a local approximation (DLPNO) and near its basis limit, on B3LYP-D4's structures and vibrations of the lowest forms that a learned potential proposed, at 25 °C. Each species' form was chosen by ωB97M-V, allowing for outer waters, and so needn't be its lowest without them, or in another method. We found too few measured constants of this sort to check it. As a rough guide, this is the check of our binding constants. Against 553 binding constants that were measured, or follow from measured constants, ωB97M-V's values with no outer waters were 9.3 powers of ten off on average (185% of their mean size), with a mean error of +9.3."], "members": [{"member": "1-hydroxyethane-1,1-diphosphonate, as C₂H₈O₇P₂", "note": "[Zr(OH)₂(H₂O)₆]²⁺ + C₂H₈O₇P₂ ⇌ [Zr(C₂H₆O₇P₂)(H₂O)₆]²⁺ + 2 H₂O.", "ωB97M-V": 16.2, "PBE0-D3(BJ)": 16.7, "r²SCAN-D4": 14.6, "LC-ωPBE-D3(BJ)": 18.5}, {"member": "8-hydroxyquinolinate, as C₉H₇NO", "note": "[Zr(OH)₂(H₂O)₆]²⁺ + C₉H₇NO ⇌ [Zr(C₉H₆NO)(OH)(H₂O)₄]²⁺ + 3 H₂O.", "ωB97M-V": 7.5, "PBE0-D3(BJ)": 9.3, "r²SCAN-D4": 6.9, "LC-ωPBE-D3(BJ)": 9.8}, {"member": "L-lactate, as C₃H₆O₃", "note": "[Zr(OH)₂(H₂O)₆]²⁺ + C₃H₆O₃ ⇌ [Zr(C₃H₄O₃)(H₂O)₆]²⁺ + 2 H₂O.", "ωB97M-V": 6.0, "PBE0-D3(BJ)": 6.5, "r²SCAN-D4": 5.7, "LC-ωPBE-D3(BJ)": 7.0}, {"member": "L-malate, as C₄H₆O₅", "note": "[Zr(OH)₂(H₂O)₆]²⁺ + C₄H₆O₅ ⇌ [Zr(C₄H₄O₅)(H₂O)₅]²⁺ + 3 H₂O.", "ωB97M-V": 7.4, "PBE0-D3(BJ)": 9.6, "r²SCAN-D4": 7.4, "LC-ωPBE-D3(BJ)": 9.7}, {"member": "L-tartrate, as C₄H₆O₆", "note": "[Zr(OH)₂(H₂O)₆]²⁺ + C₄H₆O₆ ⇌ [Zr(C₄H₄O₆)(H₂O)₆]²⁺ + 2 H₂O.", "ωB97M-V": 8.4, "PBE0-D3(BJ)": 9.0, "r²SCAN-D4": 7.9, "LC-ωPBE-D3(BJ)": 9.6}, {"member": "acetate, as C₂H₄O₂", "note": "[Zr(OH)₂(H₂O)₆]²⁺ + C₂H₄O₂ ⇌ [Zr(C₂H₃O₂)(OH)(H₂O)₅]²⁺ + 2 H₂O.", "ωB97M-V": 5.0, "PBE0-D3(BJ)": 5.1, "r²SCAN-D4": 4.5, "LC-ωPBE-D3(BJ)": 5.8, "CCSD(T)": 5.2}, {"member": "acetohydroxamate, as C₂H₅NO₂", "note": "[Zr(OH)₂(H₂O)₆]²⁺ + C₂H₅NO₂ ⇌ [Zr(C₂H₄NO₂)(OH)(H₂O)₄]²⁺ + 3 H₂O.", "ωB97M-V": 12.4, "PBE0-D3(BJ)": 13.8, "r²SCAN-D4": 12.0, "LC-ωPBE-D3(BJ)": 14.2, "CCSD(T)": 14.2}, {"member": "acetylacetonate, as C₅H₈O₂", "note": "[Zr(OH)₂(H₂O)₆]²⁺ + C₅H₈O₂ ⇌ [Zr(C₅H₇O₂)(OH)(H₂O)₄]²⁺ + 3 H₂O.", "ωB97M-V": 8.5, "PBE0-D3(BJ)": 11.6, "r²SCAN-D4": 10.3, "LC-ωPBE-D3(BJ)": 9.0}, {"member": "ammonia, as NH₃", "note": "[Zr(OH)₂(H₂O)₆]²⁺ + NH₃ ⇌ [Zr(NH₃)(OH)₂(H₂O)₅]²⁺ + H₂O.", "ωB97M-V": 2.8, "PBE0-D3(BJ)": 3.5, "r²SCAN-D4": 2.8, "LC-ωPBE-D3(BJ)": 3.7, "CCSD(T)": 2.9}, {"member": "citrate, as C₆H₈O₇", "note": "[Zr(OH)₂(H₂O)₆]²⁺ + C₆H₈O₇ ⇌ [Zr(C₆H₆O₇)(H₂O)₅]²⁺ + 3 H₂O.", "ωB97M-V": 11.3, "PBE0-D3(BJ)": 12.3, "r²SCAN-D4": 10.6, "LC-ωPBE-D3(BJ)": 13.2}, {"member": "ethylene glycol, as C₂H₆O₂", "note": "[Zr(OH)₂(H₂O)₆]²⁺ + C₂H₆O₂ ⇌ [Zr(C₂H₅O₂)(OH)(H₂O)₅]²⁺ + 2 H₂O.", "ωB97M-V": 1.3, "PBE0-D3(BJ)": 3.0, "r²SCAN-D4": 1.9, "LC-ωPBE-D3(BJ)": 2.3, "CCSD(T)": 2.1}, {"member": "ethylenediaminetetraacetate, as C₁₀H₁₆N₂O₈", "note": "[Zr(OH)₂(H₂O)₆]²⁺ + C₁₀H₁₆N₂O₈ ⇌ [Zr(C₁₀H₁₄N₂O₈)(H₂O)₂]²⁺ + 6 H₂O. Its record lists a doubt.", "ωB97M-V": 21.7, "PBE0-D3(BJ)": 22.7, "r²SCAN-D4": 17.4, "LC-ωPBE-D3(BJ)": 25.2}, {"member": "fluoride, as HF", "note": "[Zr(OH)₂(H₂O)₆]²⁺ + HF ⇌ [ZrF(OH)(H₂O)₆]²⁺ + H₂O.", "ωB97M-V": 10.2, "PBE0-D3(BJ)": 9.9, "r²SCAN-D4": 10.5, "LC-ωPBE-D3(BJ)": 10.8, "CCSD(T)": 10.0}, {"member": "glycinate, as C₂H₅NO₂", "note": "[Zr(OH)₂(H₂O)₆]²⁺ + C₂H₅NO₂ ⇌ [Zr(C₂H₅NO₂)(OH)₂(H₂O)₄]²⁺ + 2 H₂O.", "ωB97M-V": 6.9, "PBE0-D3(BJ)": 6.7, "r²SCAN-D4": 6.6, "LC-ωPBE-D3(BJ)": 7.3, "CCSD(T)": 7.6}, {"member": "glycolate, as C₂H₄O₃", "note": "[Zr(OH)₂(H₂O)₆]²⁺ + C₂H₄O₃ ⇌ [Zr(C₂H₃O₃)(OH)(H₂O)₅]²⁺ + 2 H₂O.", "ωB97M-V": 5.1, "PBE0-D3(BJ)": 5.1, "r²SCAN-D4": 4.3, "LC-ωPBE-D3(BJ)": 6.0, "CCSD(T)": 6.1}, {"member": "hydroxylamine, as NH₂OH", "note": "[Zr(OH)₂(H₂O)₆]²⁺ + NH₂OH ⇌ [Zr(NH₂O)(OH)(H₂O)₅]²⁺ + 2 H₂O.", "ωB97M-V": 7.3, "PBE0-D3(BJ)": 9.3, "r²SCAN-D4": 8.3, "LC-ωPBE-D3(BJ)": 9.0, "CCSD(T)": 8.8}, {"member": "malonate, as C₃H₄O₄", "note": "[Zr(OH)₂(H₂O)₆]²⁺ + C₃H₄O₄ ⇌ [Zr(C₃H₃O₄)(OH)(H₂O)₄]²⁺ + 3 H₂O.", "ωB97M-V": 5.2, "PBE0-D3(BJ)": 6.7, "r²SCAN-D4": 4.6, "LC-ωPBE-D3(BJ)": 7.3, "CCSD(T)": 6.1}, {"member": "maltolate, as C₆H₆O₃", "note": "[Zr(OH)₂(H₂O)₆]²⁺ + C₆H₆O₃ ⇌ [Zr(C₆H₅O₃)(OH)(H₂O)₄]²⁺ + 3 H₂O.", "ωB97M-V": 11.3, "PBE0-D3(BJ)": 12.9, "r²SCAN-D4": 11.1, "LC-ωPBE-D3(BJ)": 12.8}, {"member": "oxalate, as C₂H₂O₄", "note": "[Zr(OH)₂(H₂O)₆]²⁺ + C₂H₂O₄ ⇌ [Zr(C₂O₄)(H₂O)₆]²⁺ + 2 H₂O.", "ωB97M-V": 10.6, "PBE0-D3(BJ)": 10.8, "r²SCAN-D4": 9.8, "LC-ωPBE-D3(BJ)": 11.8, "CCSD(T)": 12.9}, {"member": "peroxide, as H₂O₂", "note": "[Zr(OH)₂(H₂O)₆]²⁺ + H₂O₂ ⇌ [Zr(O₂)(H₂O)₆]²⁺ + 2 H₂O.", "ωB97M-V": 5.5, "PBE0-D3(BJ)": 6.6, "r²SCAN-D4": 6.7, "LC-ωPBE-D3(BJ)": 6.1, "CCSD(T)": 10.3}, {"member": "phenolate, as C₆H₆O", "note": "[Zr(OH)₂(H₂O)₆]²⁺ + C₆H₆O ⇌ [Zr(C₆H₅O)(OH)(H₂O)₆]²⁺ + H₂O.", "ωB97M-V": 1.0, "PBE0-D3(BJ)": 1.6, "r²SCAN-D4": 0.9, "LC-ωPBE-D3(BJ)": 1.6}, {"member": "phosphate, as H₃PO₄", "note": "[Zr(OH)₂(H₂O)₆]²⁺ + H₃PO₄ ⇌ [Zr(H₂PO₄)(OH)(H₂O)₆]²⁺ + H₂O.", "ωB97M-V": 6.4, "PBE0-D3(BJ)": 6.8, "r²SCAN-D4": 5.9, "LC-ωPBE-D3(BJ)": 7.2}, {"member": "picolinate, as C₆H₅NO₂", "note": "[Zr(OH)₂(H₂O)₆]²⁺ + C₆H₅NO₂ ⇌ [Zr(C₆H₄NO₂)(OH)(H₂O)₅]²⁺ + 2 H₂O.", "ωB97M-V": 5.8, "PBE0-D3(BJ)": 6.0, "r²SCAN-D4": 4.3, "LC-ωPBE-D3(BJ)": 6.6}, {"member": "salicylate, as C₇H₆O₃", "note": "[Zr(OH)₂(H₂O)₆]²⁺ + C₇H₆O₃ ⇌ [Zr(C₇H₄O₃)(H₂O)₆]²⁺ + 2 H₂O.", "ωB97M-V": 4.6, "PBE0-D3(BJ)": 4.7, "r²SCAN-D4": 3.5, "LC-ωPBE-D3(BJ)": 5.8}, {"member": "silicate, as H₄SiO₄", "note": "[Zr(OH)₂(H₂O)₆]²⁺ + H₄SiO₄ ⇌ [Zr(H₃SiO₄)(OH)(H₂O)₆]²⁺ + H₂O.", "ωB97M-V": 2.1, "PBE0-D3(BJ)": 2.5, "r²SCAN-D4": 1.8, "LC-ωPBE-D3(BJ)": 2.8}], "agreement": {"margin": 0.5, "all methods": {"on_each_member's_sign": {"agree": 25, "disagree": 0}, "on_each_pair's_order": {"agree": 251, "disagree": 15, "too_close_to_tell": 34}}, "PBE0-D3(BJ) against ωB97M-V": {"on_each_member's_sign": {"agree": 25, "disagree": 0}, "on_each_pair's_order": {"agree": 263, "disagree": 4, "too_close_to_tell": 33}, "mean_difference": 0.888, "mean_absolute_difference_as_percent_of_the_mean_size": 12.2, "mean_absolute_difference_in_changes_between_members_as_percent_of_their_mean_size": 19.1}, "r²SCAN-D4 against ωB97M-V": {"on_each_member's_sign": {"agree": 25, "disagree": 0}, "on_each_pair's_order": {"agree": 264, "disagree": 1, "too_close_to_tell": 35}, "mean_difference": -0.408, "mean_absolute_difference_as_percent_of_the_mean_size": 10.5, "mean_absolute_difference_in_changes_between_members_as_percent_of_their_mean_size": 22.4}, "LC-ωPBE-D3(BJ) against ωB97M-V": {"on_each_member's_sign": {"agree": 25, "disagree": 0}, "on_each_pair's_order": {"agree": 266, "disagree": 3, "too_close_to_tell": 31}, "mean_difference": 1.3, "mean_absolute_difference_as_percent_of_the_mean_size": 17.1, "mean_absolute_difference_in_changes_between_members_as_percent_of_their_mean_size": 16.6}, "CCSD(T) against ωB97M-V": {"on_each_member's_sign": {"agree": 11, "disagree": 0}, "on_each_pair's_order": {"agree": 44, "disagree": 2, "too_close_to_tell": 9}, "mean_difference": 1.26, "mean_absolute_difference_as_percent_of_the_mean_size": 19.8, "mean_absolute_difference_in_changes_between_members_as_percent_of_their_mean_size": 37.3}}}, {"quantity": "the product's shortest bond from the centre to that ligand, in Å", "methods_and_checks": ["B3LYP-D4 in C-PCM water, with no outer waters. Each species' form was chosen by ωB97M-V, allowing for outer waters, and so needn't be its lowest without them, or in another method."], "members": [{"member": "1-hydroxyethane-1,1-diphosphonate, as C₂H₈O₇P₂", "note": "In [Zr(C₂H₆O₇P₂)(H₂O)₆]²⁺.", "B3LYP-D4": 2.065}, {"member": "8-hydroxyquinolinate, as C₉H₇NO", "note": "In [Zr(C₉H₆NO)(OH)(H₂O)₄]²⁺.", "B3LYP-D4": 2.064}, {"member": "L-lactate, as C₃H₆O₃", "note": "In [Zr(C₃H₄O₃)(H₂O)₆]²⁺.", "B3LYP-D4": 1.977}, {"member": "L-malate, as C₄H₆O₅", "note": "In [Zr(C₄H₄O₅)(H₂O)₅]²⁺.", "B3LYP-D4": 1.981}, {"member": "L-tartrate, as C₄H₆O₆", "note": "In [Zr(C₄H₄O₆)(H₂O)₆]²⁺.", "B3LYP-D4": 1.998}, {"member": "acetate, as C₂H₄O₂", "note": "In [Zr(C₂H₃O₂)(OH)(H₂O)₅]²⁺.", "B3LYP-D4": 2.225}, {"member": "acetohydroxamate, as C₂H₅NO₂", "note": "In [Zr(C₂H₄NO₂)(OH)(H₂O)₄]²⁺.", "B3LYP-D4": 2.117}, {"member": "acetylacetonate, as C₅H₈O₂", "note": "In [Zr(C₅H₇O₂)(OH)(H₂O)₄]²⁺.", "B3LYP-D4": 2.117}, {"member": "ammonia, as NH₃", "note": "In [Zr(NH₃)(OH)₂(H₂O)₅]²⁺.", "B3LYP-D4": 2.361}, {"member": "citrate, as C₆H₈O₇", "note": "In [Zr(C₆H₆O₇)(H₂O)₅]²⁺.", "B3LYP-D4": 2.01}, {"member": "ethylene glycol, as C₂H₆O₂", "note": "In [Zr(C₂H₅O₂)(OH)(H₂O)₅]²⁺.", "B3LYP-D4": 1.934}, {"member": "ethylenediaminetetraacetate, as C₁₀H₁₆N₂O₈", "note": "In [Zr(C₁₀H₁₄N₂O₈)(H₂O)₂]²⁺.", "B3LYP-D4": 2.074}, {"member": "fluoride, as HF", "note": "In [ZrF(OH)(H₂O)₆]²⁺.", "B3LYP-D4": 1.977}, {"member": "glycinate, as C₂H₅NO₂", "note": "In [Zr(C₂H₅NO₂)(OH)₂(H₂O)₄]²⁺.", "B3LYP-D4": 2.284}, {"member": "glycolate, as C₂H₄O₃", "note": "In [Zr(C₂H₃O₃)(OH)(H₂O)₅]²⁺.", "B3LYP-D4": 2.116}, {"member": "hydroxylamine, as NH₂OH", "note": "In [Zr(NH₂O)(OH)(H₂O)₅]²⁺.", "B3LYP-D4": 2.051}, {"member": "malonate, as C₃H₄O₄", "note": "In [Zr(C₃H₃O₄)(OH)(H₂O)₄]²⁺.", "B3LYP-D4": 2.094}, {"member": "maltolate, as C₆H₆O₃", "note": "In [Zr(C₆H₅O₃)(OH)(H₂O)₄]²⁺.", "B3LYP-D4": 2.101}, {"member": "oxalate, as C₂H₂O₄", "note": "In [Zr(C₂O₄)(H₂O)₆]²⁺.", "B3LYP-D4": 2.107}, {"member": "peroxide, as H₂O₂", "note": "In [Zr(O₂)(H₂O)₆]²⁺.", "B3LYP-D4": 2.006}, {"member": "phenolate, as C₆H₆O", "note": "In [Zr(C₆H₅O)(OH)(H₂O)₆]²⁺.", "B3LYP-D4": 2.001}, {"member": "phosphate, as H₃PO₄", "note": "In [Zr(H₂PO₄)(OH)(H₂O)₆]²⁺.", "B3LYP-D4": 2.083}, {"member": "picolinate, as C₆H₅NO₂", "note": "In [Zr(C₆H₄NO₂)(OH)(H₂O)₅]²⁺.", "B3LYP-D4": 2.111}, {"member": "salicylate, as C₇H₆O₃", "note": "In [Zr(C₇H₄O₃)(H₂O)₆]²⁺.", "B3LYP-D4": 2.003}, {"member": "silicate, as H₄SiO₄", "note": "In [Zr(H₃SiO₄)(OH)(H₂O)₆]²⁺.", "B3LYP-D4": 2.005}]}]}